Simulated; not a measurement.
{"formula": "C10H20O6", "space_group": "P2_1", "property": "electric field gradients and quadrupole couplings", "method": {"name": "r²SCAN+rVV10", "program": "dft", "known_error": "In our tests on 74 crystals, 83 quadrupole couplings of various elements lay typically 10% from the measured ones, and within 25% four times in five, though small ones can be far off."}, "notes": ["The gradients are for atoms at rest. Vzz is the tensor's principal value of largest size. A coupling is the size of eQVzz/h, for the isotope's tabulated quadrupole moment Q (Stone, IAEA, INDC(NDS)-0833, 2021). A site's number counts its element's sites in the structure's order.", "Our tests had no ²H. Where water or a CH₃, NH₃ or NH₄ group turns, a measured coupling is an average, and can be far smaller.", "The remaining notes are on the crystal's structure and ground state.", "In a crystal of molecules, the gap in r²SCAN+rVV10 was typically 35 to 45% narrower than by G₀W₀ in our tests."], "caution": "Some of these results are doubtful; see the notes after them.", "structure": {"cell": {"a": 5.779, "b": 8.364, "c": 12.155, "beta": 103.6}, "sites": [["C", "2a", 0.022, 0.0061, 0.2687], ["C", "2a", 0.0269, 1, 0.8442], ["C", "2a", 0.0282, 0.8736, 0.4349], ["C", "2a", 0.0384, 0.3276, 0.7552], ["C", "2a", 0.1146, 0.7813, 0.1633], ["C", "2a", 0.1884, 0.6064, 0.1588], ["C", "2a", 0.2237, 0.388, 0.5491], ["C", "2a", 0.2063, 0.8381, 0.544], ["C", "2a", 0.2271, 0.0378, 0.2112], ["C", "2a", 0.3967, 0.5589, 0.254], ["H", "2a", 0.0105, 0.8126, 0.0779], ["H", "2a", 0.0123, 0.3776, 0.1353], ["H", "2a", 0.07, -0.0003, 0.7615], ["H", "2a", 0.1274, 0.5873, 0.7638], ["H", "2a", 0.1832, 0.041, 0.9069], ["H", "2a", 0.1266, 0.5925, -0.0084], ["H", "2a", 0.1518, 0.732, 0.5833], ["H", "2a", 0.2279, 0.3064, 0.7911], ["H", "2a", 0.2113, 0.9397, 0.6006], ["H", "2a", 0.2332, 0.4843, 0.4898], ["H", "2a", 0.2698, 0.1731, 0.0847], ["H", "2a", 0.2711, 0.2754, 0.5146], ["H", "2a", 0.3521, 0.4112, 0.629], ["H", "2a", 0.3734, 0.1048, 0.2651], ["H", "2a", 0.3548, 0.5795, 0.3355], ["H", "2a", 0.3823, 0.8208, 0.5281], ["H", "2a", 0.4356, 0.4323, 0.2457], ["H", "2a", 0.4275, 0.3907, 0.0442], ["H", "2a", 0.4436, 0.7421, 1], ["H", "2a", 0.4452, 0.128, 0.749], ["O", "2a", 0.0391, 0.7539, 0.3526], ["O", "2a", 0.1019, 0.0166, 0.3877], ["O", "2a", 0.1366, 0.1181, 0.1093], ["O", "2a", 0.269, 0.5856, 0.0546], ["O", "2a", 0.3177, 0.8849, 0.1924], ["O", "2a", 0.4755, 0.2792, 0.0573]], "relaxed_in": "r²SCAN+rVV10", "starting_structure": "a measured one from the Crystallography Open Database"}, "values": {"sites": {"C1": {"Vzz_1e21_V_per_m2": 3.27, "asymmetry": 0.23}, "C2": {"Vzz_1e21_V_per_m2": 0.79, "asymmetry": 0.5}, "C3": {"Vzz_1e21_V_per_m2": -3.97, "asymmetry": 0.99}, "C4": {"Vzz_1e21_V_per_m2": 3.51, "asymmetry": 0.27}, "C5": {"Vzz_1e21_V_per_m2": 3.65, "asymmetry": 0.04}, "C6": {"Vzz_1e21_V_per_m2": 3.98, "asymmetry": 0.22}, "C7": {"Vzz_1e21_V_per_m2": 0.54, "asymmetry": 0.13}, "C8": {"Vzz_1e21_V_per_m2": 0.78, "asymmetry": 0.3}, "C9": {"Vzz_1e21_V_per_m2": -3.45, "asymmetry": 0.84}, "C10": {"Vzz_1e21_V_per_m2": 0.82, "asymmetry": 0.41}, "H1": {"Vzz_1e21_V_per_m2": 2.52, "asymmetry": 0.03, "isotope": "2H", "quadrupole_coupling_size_MHz": 0.174, "highest_NQR_line_MHz": 0.132}, "H2": {"Vzz_1e21_V_per_m2": 2.74, "asymmetry": 0.02, "isotope": "2H", "quadrupole_coupling_size_MHz": 0.189, "highest_NQR_line_MHz": 0.143}, "H3": {"Vzz_1e21_V_per_m2": 2.81, "asymmetry": 0.02, "isotope": "2H", "quadrupole_coupling_size_MHz": 0.194, "highest_NQR_line_MHz": 0.147}, "H4": {"Vzz_1e21_V_per_m2": 2.61, "asymmetry": 0.06, "isotope": "2H", "quadrupole_coupling_size_MHz": 0.18, "highest_NQR_line_MHz": 0.138}, "H5": {"Vzz_1e21_V_per_m2": 2.8, "asymmetry": 0.04, "isotope": "2H", "quadrupole_coupling_size_MHz": 0.194, "highest_NQR_line_MHz": 0.147}, "H6": {"Vzz_1e21_V_per_m2": 3.16, "asymmetry": 0.17, "isotope": "2H", "quadrupole_coupling_size_MHz": 0.218, "highest_NQR_line_MHz": 0.173}, "H7": {"Vzz_1e21_V_per_m2": 2.77, "asymmetry": 0.03, "isotope": "2H", "quadrupole_coupling_size_MHz": 0.192, "highest_NQR_line_MHz": 0.145}, "H8": {"Vzz_1e21_V_per_m2": 2.61, "asymmetry": 0.07, "isotope": "2H", "quadrupole_coupling_size_MHz": 0.181, "highest_NQR_line_MHz": 0.139}, "H9": {"Vzz_1e21_V_per_m2": 2.82, "asymmetry": 0.03, "isotope": "2H", "quadrupole_coupling_size_MHz": 0.195, "highest_NQR_line_MHz": 0.148}, "H10": {"Vzz_1e21_V_per_m2": 2.8, "asymmetry": 0.02, "isotope": "2H", "quadrupole_coupling_size_MHz": 0.194, "highest_NQR_line_MHz": 0.146}, "H11": {"Vzz_1e21_V_per_m2": 2.53, "asymmetry": 0.19, "isotope": "2H", "quadrupole_coupling_size_MHz": 0.175, "highest_NQR_line_MHz": 0.139}, "H12": {"Vzz_1e21_V_per_m2": 2.76, "asymmetry": 0.03, "isotope": "2H", "quadrupole_coupling_size_MHz": 0.191, "highest_NQR_line_MHz": 0.145}, "H13": {"Vzz_1e21_V_per_m2": 2.77, "asymmetry": 0.04, "isotope": "2H", "quadrupole_coupling_size_MHz": 0.192, "highest_NQR_line_MHz": 0.145}, "H14": {"Vzz_1e21_V_per_m2": 2.63, "asymmetry": 0.04, "isotope": "2H", "quadrupole_coupling_size_MHz": 0.182, "highest_NQR_line_MHz": 0.138}, "H15": {"Vzz_1e21_V_per_m2": 2.83, "asymmetry": 0.02, "isotope": "2H", "quadrupole_coupling_size_MHz": 0.196, "highest_NQR_line_MHz": 0.148}, "H16": {"Vzz_1e21_V_per_m2": 2.84, "asymmetry": 0.03, "isotope": "2H", "quadrupole_coupling_size_MHz": 0.197, "highest_NQR_line_MHz": 0.149}, "H17": {"Vzz_1e21_V_per_m2": 2.8, "asymmetry": 0.04, "isotope": "2H", "quadrupole_coupling_size_MHz": 0.193, "highest_NQR_line_MHz": 0.147}, "H18": {"Vzz_1e21_V_per_m2": 3.65, "asymmetry": 0.11, "isotope": "2H", "quadrupole_coupling_size_MHz": 0.252, "highest_NQR_line_MHz": 0.196}, "H19": {"Vzz_1e21_V_per_m2": 3.66, "asymmetry": 0.1, "isotope": "2H", "quadrupole_coupling_size_MHz": 0.253, "highest_NQR_line_MHz": 0.196}, "H20": {"Vzz_1e21_V_per_m2": 2.87, "asymmetry": 0.03, "isotope": "2H", "quadrupole_coupling_size_MHz": 0.198, "highest_NQR_line_MHz": 0.15}, "O1": {"Vzz_1e21_V_per_m2": -19.0, "asymmetry": 0.88, "Vzz_axis": "at 90° to its shortest bond (to C)", "isotope": "17O", "quadrupole_coupling_size_MHz": 11.7, "highest_NQR_line_MHz": 3.17}, "O2": {"Vzz_1e21_V_per_m2": -19.0, "asymmetry": 0.9, "Vzz_axis": "at 89° to its shortest bond (to C)", "isotope": "17O", "quadrupole_coupling_size_MHz": 11.7, "highest_NQR_line_MHz": 3.16}, "O3": {"Vzz_1e21_V_per_m2": 14.7, "asymmetry": 0.96, "Vzz_axis": "at 51° to the line to its nearest atom, an H", "isotope": "17O", "quadrupole_coupling_size_MHz": 9.1, "highest_NQR_line_MHz": 2.42}, "O4": {"Vzz_1e21_V_per_m2": -14.9, "asymmetry": 0.95, "Vzz_axis": "at 90° to the line to its nearest atom, an H", "isotope": "17O", "quadrupole_coupling_size_MHz": 9.2, "highest_NQR_line_MHz": 2.45}, "O5": {"Vzz_1e21_V_per_m2": -17.6, "asymmetry": 0.93, "Vzz_axis": "at 89° to its shortest bond (to C)", "isotope": "17O", "quadrupole_coupling_size_MHz": 10.9, "highest_NQR_line_MHz": 2.91}, "O6": {"Vzz_1e21_V_per_m2": -13.8, "asymmetry": 0.81, "Vzz_axis": "at 87° to the line to its nearest atom, an H", "isotope": "17O", "quadrupole_coupling_size_MHz": 8.53, "highest_NQR_line_MHz": 2.33}}}, "ground_state": {"method": "r²SCAN+rVV10", "program": "dft", "energy_above_hull_meV_per_atom": 149, "magnetic_order": "none"}, "notes_on_the_results": {"notes": ["By Löwdin's projections, O1's p orbital along the axis of Vzz holds 1.89 electrons, and the two across it 1.43 each on average; O2's p orbital along the axis of Vzz holds 1.88 electrons, and the two across it 1.43 each on average; O5's p orbital along the axis of Vzz holds 1.87 electrons, and the two across it 1.43 each on average. These counts move charge from anions to cations, so they compare only between sites with like neighbours, and to about 0.03 electron. In our tests such counts followed large changes of a gradient, but not always those of about 10%.", "Where the asymmetry is near 1, Vzz's sign and axis say little.", "The remaining notes are on the crystal's structure and ground state.", "Its volume ends 8% smaller than in the measured structure from which it began. The calculation leaves out thermal and zero-point expansion."]}, "run_times": {"this_property": ["r²SCAN+rVV10 single point with electric field gradients (72 atoms, 72 k-points): 24 s on 16 vCPUs (Intel Xeon).", "r²SCAN+rVV10 single point (72 atoms, 72 k-points): 58 s on 16 vCPUs (Intel Xeon).", "Together these used 22 vCPU-minutes."]}}